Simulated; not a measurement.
{"material": "VIr₃ on AlGaSb₂(001)", "family": "metallic compounds on III–V and II–VI semiconductors", "design": {"semiconductor": "AlGaSb2", "face": "(001)", "contact": "VIr3"}, "name": "VIr₃ on AlGaSb₂(001)", "semiconductor": "AlGaSb2", "semiconductor_face": "(001)", "contact": "VIr3", "contact_structure": "relaxed from COD 1538096", "contact_space_group": "Pm-3m", "spin": "none, so any magnetic order is left out", "terminating_element": null, "segregated_element": null, "method": "Periodic cells of alternating semiconductor and contact, each with two interfaces and its own orientation of the contact, which takes the strain. The learned potential PET-MAD chose each cell's endings and arrangement. Our DFT code then relaxed all but the semiconductor's middle in r²SCAN (PAW, 480 eV). A barrier joins r²SCAN's Fermi level to the bulk's HSE06 band edges through the electrostatic potential in that middle, with spin–orbit coupling in the valence edge. It and the interface energy are means of the cell's two interfaces. The interface energy is against the bulk semiconductor and the strained contact, whose strain energy is the learned potential's, at the chemical potentials given, which are in the middle of any range that is left free, and against the pure element for any added atoms. That with no reservoir has each cell at the potentials that favour it least, of those that the two crystals allow with the difference between the two mixed elements held as given. A relaxation has settled once its forces are under 0.12 eV/Å and the next step promises under 0.03 eV, or once they are under 0.35 eV/Å and two steps have gained under 0.03 eV.", "check_against_measurements": {"summary": "This method failed its comparison with measurements on such contacts. Against 47 published barriers of cleanly laid contacts on III–V crystals, nearly all pure metals and two on an antimony-covered face, it was 0.30 eV off (root mean square), and 0.19 eV too low on average. The difference between two contacts on one crystal was 0.22 eV off, which is worse than the 0.17 eV of predicting none, though the difference between two semiconductors under one metal did beat that. These compounds, the ordered alloys and interface energies are unchecked. So these values are this method's, and aren't known to be a real contact's.", "properties": {}}, "notes": ["with one cell, the barrier is that of the arrangement found, and another search could give a different one", "every interface is clean and at 0 K; the search lets the outer 3 to 4 Å of each crystal mix, which for a reactive metal can take up most or all of the contact, as that may be only 11 Å thick", "the search is short and can miss the lowest arrangement, and the barriers have no image lowering or band bending", "the k-mesh is shifted to leave out the zone's centre, so states at a band's very edge aren't sampled; a negative barrier means that the Fermi level lies in the band, and its size is rough", "VASP supplied the band edges' small steps from the k-mesh to the true extrema, and the spin–orbit shift", "the two mixed elements' chemical potentials differ as the energies of formation of AlSb and GaSb do, or as nearly as the contact allows", "AlGaSb₂ is an ordered crystal, which stands for the alloy with equal parts", "a parent compound's calculated gap is 0.2 to 0.4 eV too narrow, so this crystal's is probably narrower than the real alloy's"], "caution": "Some of these results are doubtful; see the notes after them.", "electron_barrier_eV": 0.72, "hole_barrier_eV": 0.13, "hse06_band_gap_eV": 0.85, "interface_energy_J_per_m2": 0.37, "interface_energy_with_no_reservoir_J_per_m2": 0.79, "values_are": "means over the cells", "cells_without_a_result": 0, "barrier_standard_error_eV": 0.14, "barrier_standard_error_is": "from the 0.14 eV by which such a contact's cells usually scatter", "chemical_potentials_against_the_elements_eV": {"Al": -0.3, "Ga": -0.23, "Sb": -0.23, "V": -1.07, "Ir": -0.36}, "cells": [{"contact_face": "(100)", "contact_strains_percent": [2.3, 2.3], "area_angstrom2": 76.0, "formula": "Al22Ga17Ir53Sb34V15", "electron_barrier_eV": 0.72, "hole_barrier_eV": 0.13, "interface_energy_J_per_m2": 0.37, "k_mesh": [4, 4, 1], "largest_force_eV_per_angstrom": 0.03, "relaxation_settled": true, "thickest_mixed_layer_angstrom": 0.3, "contact_atoms": 68, "contact_atoms_over_3.6_angstrom_from_the_semiconductors": 36, "structure_from_the_learned_potential": {"lattice_angstrom": [[8.716, 0.0, 0.0], [0.0, 8.716, 0.0], [-1.105, -1.989, 39.244]], "species": ["Ir", "Ir", "Ir", "Ir", "Ir", "V", "V", "V", "V", "V", "Ir", "Ir", "Ir", "Ir", "Ir", "Ir", "Ir", "Ir", "Ir", "Ir", "Al", "Al", "Al", "Ga", "Al", "Al", "Sb", "Sb", "Sb", "Sb", "Sb", "Sb", "Ga", "Ga", "Ga", "Ga", "Sb", "Sb", "Sb", "Sb", "Al", "Al", "Al", "Al", "Sb", "Sb", "Sb", "Sb", "Ga", "Ga", "Ga", "Ga", "Sb", "Sb", "Sb", "Sb", "Al", "Al", "Al", "Al", "Sb", "Sb", "Sb", "Sb", "Ga", "Ga", "Ga", "Ga", "Sb", "Sb", "Sb", "Sb", "Al", "Al", "Al", "Al", "Sb", "Sb", "Sb", "Sb", "Ga", "Ga", "Ga", "Ga", "Sb", "Sb", "Sb", "Sb", "Al", "Al", "Al", "Ir", "Ir", "Ir", "Ir", "Ir", "Ir", "Ir", "Al", "Ir", "Al", "V", "V", "Ir", "Ir", "V", "Ir", "Ir", "V", "Ir", "V", "Ir", "Ir", "Ir", "Ir", "Ir", "Ir", "Ir", "Ir", "Ir", "Ir", "V", "V", "V", "V", "V", "Ir", "Ir", "Ir", "Ir", "Ir", "Ir", "Ir", "Ir", "Ir", "Ir", "Ir", "Ir", "Ir", "Ir", "Ir"], "cartesian_positions_angstrom": [[6.787, 4.18, -15.043], [5.026, 7.744, -15.017], [1.46, 5.901, -15.019], [3.243, 2.448, -15.018], [8.434, 0.686, -15.016], [2.421, 8.539, -15.023], [0.653, 3.36, -15.01], [5.856, 1.567, -14.992], [7.611, 6.798, -14.987], [4.091, 5.041, -14.968], [5.861, 5.932, -13.286], [1.494, 1.558, -13.274], [3.245, 6.81, -13.265], [5.016, 3.318, -13.25], [0.656, 7.685, -13.231], [7.606, 2.44, -13.224], [2.376, 4.199, -13.125], [8.476, 5.06, -13.115], [4.112, 0.708, -13.106], [6.748, 8.571, -13.095], [4.959, 7.506, -11.582], [3.355, 2.592, -11.551], [7.702, 6.945, -11.548], [0.632, 3.124, -11.496], [1.67, 5.888, -11.437], [6.031, 1.524, -11.413], [6.516, 4.332, -11.262], [2.165, -0.019, -11.245], [4.086, 6.502, -9.28], [8.361, 2.158, -9.246], [4.413, 2.092, -9.171], [0.094, 6.459, -9.181], [0.052, -0.018, -7.728], [-0.03, 4.258, -7.686], [4.326, -0.126, -7.69], [4.399, 4.34, -7.732], [6.537, 8.716, -6.152], [6.537, 4.358, -6.152], [2.179, 0.0, -6.152], [2.179, 4.358, -6.152], [6.537, 6.537, -4.608], [6.537, 2.179, -4.608], [2.179, 6.537, -4.608], [2.179, 2.179, -4.608], [8.716, 6.537, -3.064], [0.0, 2.179, -3.064], [4.358, 6.537, -3.064], [4.358, 2.179, -3.064], [0.0, 0.0, -1.532], [0.0, 4.358, -1.532], [4.358, 0.0, -1.532], [4.358, 4.358, -1.532], [6.537, 8.716, 0.0], [6.537, 4.358, 0.0], [2.179, 0.0, 0.0], [2.179, 4.358, 0.0], [6.537, 6.537, 1.544], [6.537, 2.179, 1.544], [2.179, 6.537, 1.544], [2.179, 2.179, 1.544], [8.716, 6.537, 3.088], [0.0, 2.179, 3.088], [4.358, 6.537, 3.088], [4.358, 2.179, 3.088], [0.0, 0.0, 4.62], [0.0, 4.358, 4.62], [4.358, 0.0, 4.62], [4.358, 4.358, 4.62], [6.537, 8.716, 6.152], [6.537, 4.358, 6.152], [2.179, 0.0, 6.152], [2.179, 4.358, 6.152], [6.58, 6.528, 7.616], [6.515, 2.191, 7.693], [2.194, 6.525, 7.703], [2.15, 2.192, 7.78], [4.435, 6.571, 9.143], [8.707, 6.471, 9.21], [4.379, 2.225, 9.317], [8.63, 2.167, 9.337], [7.538, 8.607, 10.301], [5.287, 4.479, 10.607], [5.04, 8.695, 10.67], [8.172, 4.388, 10.795], [3.623, 5.557, 12.849], [5.714, 2.148, 12.88], [1.997, 0.493, 12.896], [7.664, 7.577, 12.98], [6.625, 4.823, 13.068], [0.479, 4.078, 13.115], [4.682, 8.264, 13.159], [5.637, 6.471, 14.675], [3.844, 1.413, 14.773], [7.391, 3.095, 14.781], [2.978, 7.436, 14.826], [6.495, 0.466, 14.83], [2.188, 4.67, 14.842], [8.299, 5.687, 14.868], [1.232, 2.214, 14.941], [0.416, 8.359, 14.976], [4.73, 3.925, 14.977], [4.734, 8.337, 16.567], [1.323, 6.487, 16.609], [7.286, 7.414, 16.671], [3.914, 5.717, 16.667], [6.631, 4.835, 16.73], [5.621, 2.211, 16.682], [2.199, 0.495, 16.7], [8.146, 1.288, 16.752], [0.394, 3.929, 16.706], [3.003, 3.053, 16.872], [1.276, 2.203, 18.583], [6.498, 0.462, 18.574], [3.019, 7.435, 18.576], [8.235, 5.683, 18.564], [4.754, 3.95, 18.57], [0.395, 8.301, 18.549], [5.624, 6.556, 18.585], [2.15, 4.831, 18.57], [7.368, 3.076, 18.586], [3.903, 1.325, 18.601], [8.244, 1.296, 20.467], [4.755, 8.284, 20.477], [1.286, 6.572, 20.479], [6.504, 4.827, 20.472], [3.035, 3.072, 20.47], [2.137, 0.444, 20.449], [7.383, 7.43, 20.444], [3.874, 5.69, 20.456], [0.414, 3.956, 20.457], [5.63, 2.213, 20.462], [1.272, 2.2, 22.32], [6.506, 0.458, 22.311], [3.014, 7.441, 22.32], [8.244, 5.689, 22.322], [4.764, 3.956, 22.338], [0.394, 8.302, 22.326], [5.633, 6.564, 22.305], [2.146, 4.821, 22.345], [7.381, 3.074, 22.307], [3.888, 1.335, 22.326]]}, "structure_relaxed_in_r2scan": {"lattice_angstrom": [[8.716, 0.0, 0.0], [0.0, 8.716, 0.0], [-1.088, -1.979, 39.255]], "species": ["Ir", "Ir", "Ir", "Ir", "Ir", "V", "V", "V", "V", "V", "Ir", "Ir", "Ir", "Ir", "Ir", "Ir", "Ir", "Ir", "Ir", "Ir", "Al", "Al", "Al", "Ga", "Al", "Al", "Sb", "Sb", "Sb", "Sb", "Sb", "Sb", "Ga", "Ga", "Ga", "Ga", "Sb", "Sb", "Sb", "Sb", "Al", "Al", "Al", "Al", "Sb", "Sb", "Sb", "Sb", "Ga", "Ga", "Ga", "Ga", "Sb", "Sb", "Sb", "Sb", "Al", "Al", "Al", "Al", "Sb", "Sb", "Sb", "Sb", "Ga", "Ga", "Ga", "Ga", "Sb", "Sb", "Sb", "Sb", "Al", "Al", "Al", "Al", "Sb", "Sb", "Sb", "Sb", "Ga", "Ga", "Ga", "Ga", "Sb", "Sb", "Sb", "Sb", "Al", "Al", "Al", "Ir", "Ir", "Ir", "Ir", "Ir", "Ir", "Ir", "Al", "Ir", "Al", "V", "V", "Ir", "Ir", "V", "Ir", "Ir", "V", "Ir", "V", "Ir", "Ir", "Ir", "Ir", "Ir", "Ir", "Ir", "Ir", "Ir", "Ir", "V", "V", "V", "V", "V", "Ir", "Ir", "Ir", "Ir", "Ir", "Ir", "Ir", "Ir", "Ir", "Ir", "Ir", "Ir", "Ir", "Ir", "Ir"], "cartesian_positions_angstrom": [[6.774, 4.178, -15.074], [4.982, 7.717, -15.045], [1.449, 5.912, -15.048], [3.246, 2.425, -15.044], [8.429, 0.691, -15.037], [2.41, 8.515, -14.99], [0.618, 3.343, -14.982], [5.841, 1.566, -14.963], [7.6, 6.799, -14.957], [4.078, 5.046, -14.944], [5.847, 5.926, -13.302], [1.493, 1.558, -13.306], [3.227, 6.792, -13.275], [4.998, 3.319, -13.281], [0.638, 7.67, -13.259], [7.578, 2.443, -13.261], [2.363, 4.188, -13.196], [8.454, 5.05, -13.158], [4.093, 0.698, -13.129], [6.716, 8.55, -13.164], [4.934, 7.482, -11.574], [3.347, 2.604, -11.571], [7.691, 6.96, -11.554], [0.612, 3.079, -11.502], [1.654, 5.852, -11.454], [6.072, 1.482, -11.394], [6.491, 4.329, -11.278], [2.107, -0.011, -11.224], [4.071, 6.54, -9.247], [8.355, 2.117, -9.24], [4.397, 2.103, -9.195], [0.054, 6.442, -9.198], [0.059, -0.038, -7.717], [-0.03, 4.236, -7.679], [4.328, -0.099, -7.667], [4.4, 4.349, -7.73], [6.537, 8.716, -6.152], [6.537, 4.358, -6.152], [2.179, 0.0, -6.152], [2.179, 4.358, -6.152], [6.537, 6.537, -4.608], [6.537, 2.179, -4.608], [2.179, 6.537, -4.608], [2.179, 2.179, -4.608], [8.716, 6.537, -3.064], [0.0, 2.179, -3.064], [4.358, 6.537, -3.064], [4.358, 2.179, -3.064], [0.0, 0.0, -1.532], [0.0, 4.358, -1.532], [4.358, 0.0, -1.532], [4.358, 4.358, -1.532], [6.537, 8.716, 0.0], [6.537, 4.358, 0.0], [2.179, 0.0, 0.0], [2.179, 4.358, 0.0], [6.537, 6.537, 1.544], [6.537, 2.179, 1.544], [2.179, 6.537, 1.544], [2.179, 2.179, 1.544], [8.716, 6.537, 3.088], [0.0, 2.179, 3.088], [4.358, 6.537, 3.088], [4.358, 2.179, 3.088], [0.0, 0.0, 4.62], [0.0, 4.358, 4.62], [4.358, 0.0, 4.62], [4.358, 4.358, 4.62], [6.537, 8.716, 6.152], [6.537, 4.358, 6.152], [2.179, 0.0, 6.152], [2.179, 4.358, 6.152], [6.581, 6.522, 7.626], [6.506, 2.193, 7.696], [2.189, 6.521, 7.707], [2.156, 2.2, 7.773], [4.435, 6.532, 9.168], [8.703, 6.484, 9.245], [4.378, 2.212, 9.334], [8.635, 2.178, 9.336], [7.51, 8.632, 10.288], [5.289, 4.441, 10.638], [5.023, 8.674, 10.655], [8.203, 4.386, 10.819], [3.641, 5.557, 12.864], [5.742, 2.138, 12.92], [1.994, 0.459, 12.954], [7.659, 7.567, 13.012], [6.604, 4.824, 13.074], [0.464, 4.119, 13.166], [4.679, 8.271, 13.137], [5.634, 6.505, 14.69], [3.859, 1.393, 14.813], [7.409, 3.107, 14.795], [2.992, 7.442, 14.892], [6.493, 0.471, 14.878], [2.192, 4.698, 14.871], [8.279, 5.692, 14.934], [1.223, 2.223, 14.956], [0.411, 8.351, 14.995], [4.73, 3.932, 15.006], [4.737, 8.352, 16.594], [1.323, 6.492, 16.62], [7.279, 7.432, 16.707], [3.921, 5.719, 16.71], [6.635, 4.84, 16.752], [5.608, 2.209, 16.715], [2.199, 0.496, 16.731], [8.149, 1.288, 16.767], [0.397, 3.954, 16.746], [2.998, 3.072, 16.902], [1.292, 2.211, 18.577], [6.521, 0.474, 18.597], [3.022, 7.44, 18.613], [8.22, 5.682, 18.586], [4.747, 3.947, 18.574], [0.395, 8.312, 18.563], [5.634, 6.549, 18.604], [2.159, 4.832, 18.579], [7.363, 3.089, 18.577], [3.901, 1.327, 18.603], [8.238, 1.3, 20.495], [4.742, 8.286, 20.502], [1.292, 6.582, 20.508], [6.511, 4.835, 20.493], [3.036, 3.081, 20.485], [2.145, 0.448, 20.458], [7.387, 7.433, 20.45], [3.878, 5.697, 20.463], [0.405, 3.957, 20.465], [5.64, 2.212, 20.471], [1.279, 2.2, 22.317], [6.516, 0.46, 22.299], [3.012, 7.44, 22.306], [8.242, 5.688, 22.306], [4.755, 3.951, 22.318], [0.393, 8.308, 22.314], [5.64, 6.561, 22.307], [2.145, 4.821, 22.323], [7.386, 3.076, 22.299], [3.889, 1.329, 22.314]]}}], "notes_on_the_results": {"notes": ["the search could add or remove atoms at the chemical potentials given, as if from a reservoir, and the interface energy includes what that gained; had the two crystals been their only source, with pure elements left over or the alloy's proportions shifted, the same cells would give 0.79 J/m², or less if those elements reacted in turn", "along (001) this ordered alloy is a stack of pure planes, and the search tried only three of each face's four endings, so which parent compound's layer meets the contact, and a surplus of up to a plane, may come from that limit or from only a slight preference"]}, "run_times": ["structure search with the learned potential PET-MAD (141 atoms): 728 s on 16 vCPUs (Intel Xeon).", "r²SCAN relaxation in our DFT code (141 atoms): 241 s on 16 vCPUs (AMD EPYC).", "r²SCAN single point in our DFT code (141 atoms): 473 s on 60 vCPUs (Intel Xeon)."]}